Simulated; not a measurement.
{"formula": "YRh2Zn", "space_group": "Fm-3m", "property": "plasma frequency and Fermi velocity", "method": {"name": "r²SCAN", "program": "The DFT code and BoltzTraP2 26.3.1", "known_error": "In our tests on 28 metals, its plasma frequencies missed the measured ones by 13% in the median and were mostly too high, most of all in the magnets Fe and FeSn, at 1.7 and 2.6 times the measured."}, "notes": ["BoltzTraP2 interpolated the bands from 256 irreducible k-points. The sums over the Fermi surface are at 300 K, without spin–orbit coupling. The plasma frequency is Drude's, unscreened. All electrons are taken to have one mean free path λ, which isn't calculated. Correlations that make electrons heavier are left out."], "caution": "The crystal's structure or ground state is in some doubt; see the notes after the results.", "values": {"plasma_frequency_eV": 5.17, "rms_fermi_velocity_1e5_m_per_s": 5.7, "resistivity_times_mean_free_path_1e-16_ohm_m2": 11.0}, "structure": {"cell": {"a": 6.406}, "sites": [["Y", "4a", 0, 0, 0], ["Rh", "8c", 0.25, 0.25, 0.25], ["Zn", "4b", 0.5, 0.5, 0.5]], "relaxed_in": "r²SCAN", "starting_structure": "a calculated one from the Materials Project"}, "ground_state": {"method": "r²SCAN", "program": "dft", "energy_above_hull_meV_per_atom": 39, "magnetic_order": "none"}, "notes_on_the_results": {"notes": ["On their own k-mesh, these sums have 0.52 states per eV and atom at the Fermi level.", "The remaining notes are on the crystal's structure and ground state.", "Another structure of this formula, one built by analogy with a form of YRh₂Ge, in space group P6_3/mmc, lies 30 meV per atom below the crystal."]}, "run_times": {"this_property": ["r²SCAN single point with band energies, 5 runs (4 atoms, 9×9×9 k-mesh): from 6 s (bands at 47 k-points) to 12 s (bands at 320 k-points) on 4 vCPUs (Intel Xeon), summing to 46 s.", "BoltzTraP2, band interpolation and Boltzmann transport, 3 runs (4 atoms, 3 bands): from 10 s (256 irreducible k-points) to 21 s (47 irreducible k-points) on 4 vCPUs (AMD EPYC), summing to 50 s.", "Together these used 6.4 vCPU-minutes."]}}